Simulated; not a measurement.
{"formula": "GeP", "space_group": "P-3m1", "property": "Bader charges", "method": {"name": "r²SCAN+rVV10, with Bader's analysis of the density", "program": "our DFT code", "known_error": "In our tests on over 100 crystals, our DFT code's and VASP's mean charges of an element differed by 0.01 e in the median, and by about 0.3 e at most, in perchlorates, where our DFT code's match a calculation with all the electrons."}, "notes": ["A Bader charge is not an oxidation state: in a salt it's usually smaller, and in an alloy it also counts how the atoms share the space.", "Our own script averages the atoms' charges, and gives any maximum of the density on a bond between two like atoms of a non-metal or metalloid to those atoms.", "Electrons between the atoms, as in an electride, count as an atom's unless the density has a maximum there."], "caution": "The crystal's structure or ground state is in some doubt; see the notes after the results.", "structure": {"cell": {"a": 3.762, "c": 6.39}, "sites": [["Ge", "2d", "1/3", "2/3", 0.1558], ["P", "2c", 0, 0, 0.3291]], "relaxed_in": "r²SCAN+rVV10", "starting_structure": "a calculated one from the Alexandria database"}, "values": {"mean_charges_e": {"Ge": 0.47, "P": -0.47}, "mean_basin_volumes_Å3": {"Ge": 17.4, "P": 21.7}}, "ground_state": {"method": "r²SCAN+rVV10", "program": "our DFT code", "energy_above_hull_meV_per_atom": 78, "magnetic_order": "none"}, "notes_on_the_results": {"notes": ["The remaining notes are on the crystal's structure and ground state.", "The crystal lies 78 meV per atom above another structure of this formula, a measured one (COD 1562070) in space group C2/m."]}, "run_times": {"this_property": ["Our DFT code, r²SCAN+rVV10 single point with Bader charges (4 atoms, 3,300 k-points): 19 s on 4 vCPUs (Intel Xeon)."]}}